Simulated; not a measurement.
{"formula": "PtRhTe6", "space_group": "R-3", "property": "Bader charges", "method": {"name": "r²SCAN+rVV10, with Bader's analysis of the density", "program": "our DFT code", "known_error": "In our tests on over 100 crystals, our DFT code's and VASP's mean charges of an element differed by 0.01 e in the median, and by about 0.3 e at most, in perchlorates, where our DFT code's match a calculation with all the electrons."}, "notes": ["A Bader charge is not an oxidation state: in a salt it's usually smaller, and in an alloy it also counts how the atoms share the space.", "Our own script averages the atoms' charges, and gives any maximum of the density on a bond between two like atoms of a non-metal or metalloid to those atoms.", "Electrons between the atoms, as in an electride, count as an atom's unless the density has a maximum there.", "The values leave out spin–orbit coupling."], "structure": {"cell": {"a": 6.585, "c": 16.07}, "sites": [["Pt", "3a", 0, 0, 0], ["Rh", "3b", 0, 0, 0.5], ["Te", "18f", 0.0049, 0.303, 0.2495]], "relaxed_in": "r²SCAN+rVV10", "starting_structure": "a calculated one from the Alexandria database"}, "values": {"mean_charges_e": {"Pt": -0.49, "Rh": -0.24, "Te": 0.12}, "mean_basin_volumes_Å3": {"Pt": 21.1, "Rh": 17.9, "Te": 27.0}}, "ground_state": {"method": "r²SCAN+rVV10", "program": "our DFT code", "energy_above_hull_meV_per_atom": 87, "magnetic_order": "none"}, "run_times": {"this_property": ["Our DFT code, r²SCAN+rVV10 single point with Bader charges (8 atoms, 432 k-points): 12 s on 16 vCPUs (AMD EPYC)."]}}